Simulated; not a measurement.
{"material": "Pb(111) on ZnO(10−10) (wurtzite structure)", "family": "metal films on oxides and halides", "design": {"metal": "Pb(111)", "substrate": "ZnO(10-10)"}, "interface": "Pb(111) on ZnO(10−10) (wurtzite structure)", "metal_structure": "fcc", "model": "A clean film on a clean face, at 0 K. It is strained to a common cell with at least six of its atoms to a layer, and never to a smaller one or a multiple of that, even where the two lattices match, so it usually meets the face at many different sites. The work of adhesion is the work to part them, or twice the metal's surface energy if that is less. The contact angle follows from it by the Young–Dupré equation.", "method": "r²SCAN+rVV10 with PAW at 450 eV, in the DFT code. The learned potential PET-MAD searched for the face's reconstruction and the film's placing, and DFT relaxed the lowest that it found, with the ceramic's lower half held and the film's outer layers rigid. There is no dipole correction. Each material's crystal and surface energy, and an insulator's band edges, were calculated once beforehand, and aren't among this design's timed runs.", "check_against_measurements": {"summary": "The work of adhesion was compared with published wetting, mostly read at second hand (Harding 1970, Ogino 1973, Li 1992, Gladkikh 2015, and others). Nearly all is of liquid drops, whose works were divided by 0.78, the median ratio of the liquids' measured tensions to the calculated surface energies. On 46 pairs, changes were 0.73 J/m² off, against 0.84 for predicting none, but changes of substrate alone were no better than predicting none, and Fe, Co and Ni on silica came out about 1 J/m² too low. So the least change is supported only for a change of metal. A single contact angle, fitted to all pairs, does better, at 0.60. Pairs that reacted in the laboratory were left out, though some are allowed here, such as Ti on MgO. The angle was not scored, and the height and the barrier are unchecked. Three pairs that were found later, on Y₂O₃ and BaTiO₃, were missed by 0.4 to 0.6 J/m², and leave those figures nearly as they are. Only 16 of the listed crystals were compared, so the rest are unchecked, as are films of Sb, Bi and compounds.", "properties": {"work of adhesion": {"bar": "missed, with an error in a change of 0.73 J/m² where at most 0.45 was allowed, and 73% of signs right where 80% were needed", "least_change_taken_as_resolved": "0.8 J/m²"}}, "failed": {"a work of adhesion's change between two substrates": "an error in a change of 0.68 J/m², against a bar of 0.45 and 0.60 for predicting no change"}}, "warnings": ["A barrier below about 1 eV may be no barrier at all, since r²SCAN's Fermi level stops near its own conduction edge, which lies up to 0.8 eV below HSE06's."], "caution": "Some of these results are doubtful; see the notes after them.", "work_of_adhesion_J_per_m2": 0.8, "work_to_part_J_per_m2": 0.8, "work_to_part_before_sides_relax_J_per_m2": 1.13, "work_to_part_by_PET_MAD_J_per_m2": 0.56, "given_back_as_sides_relax_J_per_m2": {"film": 0.1, "ceramic": 0.23}, "contact_angle_degrees": 44, "metal_surface_energy_J_per_m2": 0.47, "ceramic_surface_energy_mean_of_both_faces_J_per_m2": 1.3, "first_layer_above_highest_ceramic_atom_angstrom": 2.42, "first_layer_to_nearest_ceramic_atom": {"Pb–Zn": {"least_angstrom": 2.82, "mean_angstrom": 3.07, "film_atoms": 12, "film_atoms_near_the_least": 10, "near_means_within_angstrom": 0.35}, "Pb–O": {"least_angstrom": 2.43, "mean_angstrom": 2.94, "film_atoms": 12, "film_atoms_near_the_least": 7, "near_means_within_angstrom": 0.35}}, "in_the_top_angstrom_of_a_cell_of_the_bare_face": "2 O and 2 Zn", "area_angstrom2": 134.1, "film_principal_strains": [0.0382, 0.0125], "angle_as_laid_between_film_shortest_in_plane_bond_and_face_shortest_repeat_degrees": 13.9, "k_mesh": [3, 2, 1], "electron_barrier_with_HSE06_edges_eV": -0.0, "ceramic_HSE06_gap_on_its_mesh_eV": 2.56, "barrier_range_over_the_middle_atoms_eV": 0.4, "barrier_definition": "The bulk's HSE06 conduction edge, lined up on the electrostatic potential at the slab's middle atoms, less the slab's r²SCAN+rVV10 Fermi level. The range is the span of those atoms' line-ups. That span is between single sites of a thin, relaxed slab, and isn't the mean's error. In 173 test designs the innermost atoms alone moved the mean by at most about 0.25 eV.", "bulk_HSE06_and_r2SCAN_edges_seconds_on_16_CPUs": 14, "structure_relaxed_by_PET_MAD": {"cell_angstrom": [[3.225, 10.391, 0.0], [-12.901, 0.0, 0.0], [0.0, 0.0, 28.581]], "elements": ["Zn", "Zn", "Zn", "Zn", "Zn", "Zn", "Zn", "Zn", "O", "O", "O", "O", "O", "O", "O", "O", "Zn", "Zn", "Zn", "Zn", "Zn", "Zn", "Zn", "Zn", "O", "O", "O", "O", "O", "O", "O", "O", "Zn", "Zn", "Zn", "Zn", "Zn", "Zn", "Zn", "Zn", "O", "O", "O", "O", "O", "O", "O", "O", "Zn", "Zn", "Zn", "Zn", "Zn", "Zn", "Zn", "Zn", "O", "O", "O", "O", "O", "O", "O", "O", "Zn", "Zn", "Zn", "Zn", "Zn", "Zn", "Zn", "Zn", "O", "O", "O", "O", "O", "O", "O", "O", "Zn", "Zn", "Zn", "Zn", "Zn", "Zn", "Zn", "Zn", "O", "O", "O", "O", "O", "O", "O", "O", "Pb", "Pb", "Pb", "Pb", "Pb", "Pb", "Pb", "Pb", "Pb", "Pb", "Pb", "Pb", "Pb", "Pb", "Pb", "Pb", "Pb", "Pb", "Pb", "Pb", "Pb", "Pb", "Pb", "Pb", "Pb", "Pb", "Pb", "Pb", "Pb", "Pb", "Pb", "Pb", "Pb", "Pb", "Pb", "Pb", "Pb", "Pb", "Pb", "Pb", "Pb", "Pb", "Pb", "Pb", "Pb", "Pb", "Pb", "Pb"], "positions_angstrom": [[-6.453, 0.166, 5.77], [-6.453, 5.362, 5.77], [-3.228, 0.166, 5.77], [-3.228, 5.362, 5.77], [-0.003, 0.166, 5.77], [-0.003, 5.362, 5.77], [-9.678, 0.166, 5.77], [-9.678, 5.362, 5.77], [-6.45, 1.986, 5.5], [-6.45, 7.181, 5.5], [-3.225, 1.986, 5.5], [-3.225, 7.181, 5.5], [0.0, 1.986, 5.5], [0.0, 7.181, 5.5], [-9.675, 1.986, 5.5], [-9.675, 7.181, 5.5], [-8.062, 2.583, 6.318], [-8.062, 7.779, 6.318], [-4.837, 2.583, 6.318], [-4.837, 7.779, 6.318], [-1.612, 2.583, 6.318], [-1.612, 7.779, 6.318], [-11.287, 2.583, 6.318], [1.614, 7.779, 6.318], [-8.066, 4.55, 6.381], [-8.066, 9.746, 6.381], [-4.84, 4.55, 6.381], [-4.84, 9.746, 6.381], [-1.615, 4.55, 6.381], [-1.615, 9.746, 6.381], [-11.291, 4.55, 6.381], [1.61, 9.746, 6.381], [-8.063, 0.002, 8.28], [-8.063, 5.197, 8.28], [-4.838, 0.002, 8.28], [-4.838, 5.197, 8.28], [-1.613, 0.002, 8.28], [-1.613, 5.197, 8.28], [-11.288, 0.002, 8.28], [1.612, 5.197, 8.28], [-8.063, 1.973, 8.28], [-8.063, 7.169, 8.28], [-4.838, 1.973, 8.28], [-4.838, 7.169, 8.28], [-1.613, 1.973, 8.28], [-1.613, 7.169, 8.28], [-11.288, 1.973, 8.28], [1.612, 7.169, 8.28], [-6.45, 2.599, 9.165], [-6.451, 7.795, 9.171], [-3.222, 2.59, 9.168], [-3.232, 7.786, 9.161], [-0.0, 2.581, 9.178], [0.002, 7.806, 9.142], [-9.678, 2.604, 9.173], [-9.673, 7.797, 9.162], [-6.45, 4.575, 9.19], [-6.448, 9.774, 9.204], [-3.23, 4.57, 9.199], [-3.225, 9.76, 9.188], [-0.004, 4.559, 9.19], [0.002, 9.776, 9.207], [-9.678, 4.58, 9.216], [-9.673, 9.778, 9.211], [-3.19, 10.384, 11.057], [-6.49, 5.216, 11.058], [0.009, 10.374, 11.106], [-3.318, 5.183, 11.071], [3.243, 10.408, 11.09], [-0.051, 5.169, 11.056], [-6.432, 10.422, 11.067], [-9.66, 5.184, 11.116], [-6.442, 1.972, 11.081], [-6.444, 7.197, 11.092], [-3.187, 1.966, 11.082], [-3.284, 7.164, 11.082], [0.011, 1.999, 11.11], [-0.01, 7.149, 11.046], [-9.695, 2.007, 11.104], [-9.662, 7.169, 11.065], [-8.051, 2.672, 11.941], [-8.066, 7.819, 11.973], [-4.814, 2.594, 11.942], [-4.859, 7.884, 12.006], [-1.61, 2.639, 12.017], [-1.634, 7.813, 11.835], [-11.29, 2.702, 11.999], [1.61, 7.784, 11.908], [-8.052, 4.578, 12.01], [-8.037, 9.77, 11.985], [-4.905, 4.536, 12.0], [-4.816, 9.834, 11.999], [-1.68, 4.592, 11.978], [-1.604, 9.731, 11.963], [-11.33, 4.64, 12.014], [1.638, 9.728, 11.971], [-3.708, 1.842, 14.593], [-2.192, 5.346, 14.241], [-5.979, 4.382, 14.266], [-9.558, 3.26, 14.62], [-0.24, 2.447, 14.653], [-1.558, 8.92, 14.525], [-4.964, 7.566, 14.786], [-8.514, 6.896, 14.637], [1.155, 5.871, 14.181], [-7.512, 0.536, 14.169], [-7.697, 10.298, 14.318], [1.793, 9.571, 14.399], [-1.773, 1.136, 17.366], [-0.599, 4.583, 17.262], [-4.065, 3.793, 17.227], [-7.59, 2.858, 17.252], [-11.092, 1.962, 17.344], [0.422, 8.046, 17.297], [-2.97, 7.219, 17.333], [-6.601, 6.287, 17.325], [-10.111, 5.471, 17.241], [-2.038, 10.749, 17.296], [-5.47, 9.773, 17.248], [-8.957, 8.906, 17.316], [0.302, 0.603, 20.221], [1.377, 4.067, 20.221], [-2.117, 3.201, 20.221], [-5.611, 2.335, 20.221], [-9.105, 1.469, 20.221], [2.452, 7.531, 20.221], [-1.042, 6.665, 20.221], [-4.536, 5.799, 20.221], [-8.03, 4.933, 20.221], [0.033, 10.128, 20.221], [-3.461, 9.262, 20.221], [-6.955, 8.396, 20.221], [-3.64, 1.758, 23.081], [-2.565, 5.222, 23.081], [-6.059, 4.356, 23.081], [-9.553, 3.49, 23.081], [-0.146, 2.624, 23.081], [-1.49, 8.685, 23.081], [-4.984, 7.819, 23.081], [-8.478, 6.953, 23.081], [0.929, 6.087, 23.081], [-7.134, 0.892, 23.081], [-7.403, 10.417, 23.081], [2.004, 9.551, 23.081]]}, "structure_relaxed_by_DFT": {"cell_angstrom": [[3.225, 10.391, 0.0], [-12.901, 0.0, 0.0], [0.0, 0.0, 28.581]], "elements": ["Zn", "Zn", "Zn", "Zn", "Zn", "Zn", "Zn", "Zn", "O", "O", "O", "O", "O", "O", "O", "O", "Zn", "Zn", "Zn", "Zn", "Zn", "Zn", "Zn", "Zn", "O", "O", "O", "O", "O", "O", "O", "O", "Zn", "Zn", "Zn", "Zn", "Zn", "Zn", "Zn", "Zn", "O", "O", "O", "O", "O", "O", "O", "O", "Zn", "Zn", "Zn", "Zn", "Zn", "Zn", "Zn", "Zn", "O", "O", "O", "O", "O", "O", "O", "O", "Zn", "Zn", "Zn", "Zn", "Zn", "Zn", "Zn", "Zn", "O", "O", "O", "O", "O", "O", "O", "O", "Zn", "Zn", "Zn", "Zn", "Zn", "Zn", "Zn", "Zn", "O", "O", "O", "O", "O", "O", "O", "O", "Pb", "Pb", "Pb", "Pb", "Pb", "Pb", "Pb", "Pb", "Pb", "Pb", "Pb", "Pb", "Pb", "Pb", "Pb", "Pb", "Pb", "Pb", "Pb", "Pb", "Pb", "Pb", "Pb", "Pb", "Pb", "Pb", "Pb", "Pb", "Pb", "Pb", "Pb", "Pb", "Pb", "Pb", "Pb", "Pb", "Pb", "Pb", "Pb", "Pb", "Pb", "Pb", "Pb", "Pb", "Pb", "Pb", "Pb", "Pb"], "positions_angstrom": [[-6.453, 0.166, 5.77], [-6.453, 5.362, 5.77], [-3.228, 0.166, 5.77], [-3.228, 5.362, 5.77], [-0.003, 0.166, 5.77], [-0.003, 5.362, 5.77], [-9.678, 0.166, 5.77], [-9.678, 5.362, 5.77], [-6.45, 1.986, 5.5], [-6.45, 7.181, 5.5], [-3.225, 1.986, 5.5], [-3.225, 7.181, 5.5], [0.0, 1.986, 5.5], [0.0, 7.181, 5.5], [-9.675, 1.986, 5.5], [-9.675, 7.181, 5.5], [-8.062, 2.583, 6.318], [-8.062, 7.779, 6.318], [-4.837, 2.583, 6.318], [-4.837, 7.779, 6.318], [-1.612, 2.583, 6.318], [-1.612, 7.779, 6.318], [-11.287, 2.583, 6.318], [1.614, 7.779, 6.318], [-8.066, 4.55, 6.381], [-8.066, 9.746, 6.381], [-4.84, 4.55, 6.381], [-4.84, 9.746, 6.381], [-1.615, 4.55, 6.381], [-1.615, 9.746, 6.381], [-11.291, 4.55, 6.381], [1.61, 9.746, 6.381], [-8.063, 0.002, 8.28], [-8.063, 5.197, 8.28], [-4.838, 0.002, 8.28], [-4.838, 5.197, 8.28], [-1.613, 0.002, 8.28], [-1.613, 5.197, 8.28], [-11.288, 0.002, 8.28], [1.612, 5.197, 8.28], [-8.063, 1.973, 8.28], [-8.063, 7.169, 8.28], [-4.838, 1.973, 8.28], [-4.838, 7.169, 8.28], [-1.613, 1.973, 8.28], [-1.613, 7.169, 8.28], [-11.288, 1.973, 8.28], [1.612, 7.169, 8.28], [-6.45, 2.595, 9.181], [-6.451, 7.791, 9.178], [-3.222, 2.58, 9.19], [-3.229, 7.779, 9.175], [0.001, 2.573, 9.199], [0.003, 7.799, 9.165], [-9.678, 2.603, 9.188], [-9.675, 7.791, 9.178], [-6.45, 4.569, 9.171], [-6.448, 9.768, 9.187], [-3.231, 4.561, 9.184], [-3.227, 9.751, 9.165], [-0.005, 4.552, 9.174], [0.003, 9.77, 9.186], [-9.679, 4.578, 9.196], [-9.672, 9.772, 9.195], [-3.187, 10.367, 11.05], [-6.485, 5.2, 11.057], [0.009, 10.355, 11.108], [-3.321, 5.159, 11.075], [3.243, 10.397, 11.09], [-0.052, 5.148, 11.059], [-6.423, 10.42, 11.061], [-9.67, 5.17, 11.12], [-6.453, 1.953, 11.064], [-6.437, 7.18, 11.071], [-3.199, 1.947, 11.08], [-3.276, 7.139, 11.064], [0.005, 1.985, 11.109], [-0.005, 7.127, 11.038], [-9.704, 2.001, 11.09], [-9.66, 7.155, 11.055], [-8.055, 2.657, 11.943], [-8.056, 7.817, 11.938], [-4.832, 2.57, 11.953], [-4.847, 7.881, 11.956], [-1.623, 2.628, 12.015], [-1.63, 7.781, 11.856], [-11.296, 2.681, 12.024], [1.612, 7.755, 11.93], [-8.053, 4.563, 11.975], [-8.028, 9.759, 11.961], [-4.908, 4.511, 11.984], [-4.815, 9.818, 11.979], [-1.685, 4.572, 11.966], [-1.606, 9.699, 11.922], [-11.332, 4.622, 12.0], [1.642, 9.698, 11.948], [-3.756, 1.77, 14.575], [-2.191, 5.356, 14.253], [-5.973, 4.39, 14.278], [-9.535, 3.229, 14.575], [-0.232, 2.454, 14.631], [-1.541, 8.879, 14.546], [-4.963, 7.579, 14.753], [-8.552, 6.961, 14.638], [1.171, 5.868, 14.192], [-7.49, 0.535, 14.176], [-7.69, 10.334, 14.293], [1.799, 9.626, 14.384], [-1.784, 1.18, 17.304], [-0.63, 4.668, 17.265], [-4.101, 3.827, 17.178], [-7.61, 2.888, 17.232], [-11.112, 1.998, 17.271], [0.457, 8.099, 17.28], [-2.952, 7.244, 17.277], [-6.591, 6.31, 17.258], [-10.113, 5.5, 17.187], [-2.052, 10.753, 17.264], [-5.461, 9.839, 17.229], [-8.934, 8.972, 17.306], [0.316, 0.581, 20.073], [1.391, 4.045, 20.073], [-2.103, 3.179, 20.073], [-5.597, 2.313, 20.073], [-9.09, 1.447, 20.073], [2.466, 7.508, 20.073], [-1.028, 6.643, 20.073], [-4.522, 5.777, 20.073], [-8.015, 4.911, 20.073], [0.047, 10.106, 20.073], [-3.446, 9.24, 20.073], [-6.94, 8.374, 20.073], [-3.626, 1.736, 22.934], [-2.551, 5.199, 22.934], [-6.044, 4.334, 22.934], [-9.538, 3.468, 22.934], [-0.132, 2.602, 22.934], [-1.476, 8.663, 22.934], [-4.97, 7.797, 22.934], [-8.463, 6.931, 22.934], [0.943, 6.065, 22.934], [-7.12, 0.87, 22.934], [-7.388, 10.395, 22.934], [2.018, 9.529, 22.934]]}, "notes_on_the_results": {"known_limit": "The work to part is the strained film's, while the metal's surface energy is the unstrained one. The contact angle, the cap on the work of adhesion and any interface energy therefore mix the two, and may be biased where the strain changes the film's area by over 5%, as it does in this cell. The size of that bias wasn't calculated. The size of a negative barrier is unsure. Such a value says only that this method finds no barrier, with r²SCAN+rVV10's Fermi level above even HSE06's bulk conduction edge. Electrons can then enter the ceramic and bend its bands over 1 to 3 nm, so the value depends on the depth at which it's read, which here is the middle of a thin slab. On TiO₂ and titanates, and less so on NaTaO₃ and WO₃, a negative value may come more from the line-up than from bending, as it depends on which atoms place the edge. Which atoms place the edge correctly wasn't established."}, "run_times": ["search of a film's placings with PET-MAD (144 atoms): 108 s on 16 vCPUs (AMD EPYC).", "r²SCAN+rVV10 relaxation of a slab, 5 runs (48 to 144 atoms): 79 to 308 s each on 16 vCPUs (AMD EPYC, Intel Xeon).", "r²SCAN+rVV10 levels of a slab (144 atoms): 146 s on 16 vCPUs (AMD EPYC)."]}